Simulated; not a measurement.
{"material": "amorphous B₀.₉Al₀.₁N₁ on GaN", "family": "amorphous insulators on GaN and silicon carbide", "design": {"channel": "GaN", "host": "B", "guest": "Al", "share": 0.1, "nitrogen": 1}, "what": "one periodic stack of amorphous B₀.₉Al₀.₁N₁ and GaN(0001), with two interfaces", "formula": "Al8Ga120B75H18N209", "method": "Quenched from the melt with the learned potential PET-MAD, and partly relaxed in r²SCAN with the channel's inner planes held. The barriers use this stack's line-up, HSE06 edges for the channel, and dielectric-dependent PBE0 edges for the vibrating glass. The channel is two mirrored halves, whose backs are capped with hydrogen and face each other across a gap.", "check_against_measurements": {"summary": "Barriers for holes were compared with 18 photoemission values from three groups, mostly of simple oxides on GaN. A change of insulator within one group's values was 0.63 eV off, against 1.03 eV for predicting no change, but among the metal oxides alone it was hardly better than predicting no change. Barriers for electrons failed the same check (1.6 eV off, no better than no change), and oxynitrides, the interface's own dipole and the other properties are unchecked.", "properties": {"barrier for holes": {"bar": "missed, with an error in a change of 0.63 eV, where 0.5 was allowed and predicting no change gives 1.03", "least_change_taken_as_resolved": "0.65 eV"}}, "failed": {"barrier for electrons": "an error in a change of 1.63 eV, against a bar of 0.50 and 1.60 for predicting no change"}}, "known_limit": "Against 12 measured cases on GaN and SiC, ten of this method's conduction edges were within about 0.8 eV, as often high as low. MgO's was about 3 eV too low, and that of an oxide of Al and Ti 1.5 eV too high. So a change in the barrier for electrons between insulators was no better than predicting none.", "caveats": ["By our own rule, a cell is partly crystallised if its cations' strongest Bragg peak is over half a perfect crystal's. Glassy ones have 0.15 to 0.4 of it, and some lie between.", "The hybrid's gaps of these glasses can miss those of real films by about 2 eV either way. Silica's is 9.9 eV against a measured 8.9 (Afanas'ev and Stesmans, 2000), and MgO's barriers on GaN are 2.3 eV for holes and 0.1 for electrons, against a measured 1.2 and 2.8 (Supardan and colleagues, 2019)."], "quench_ps": 13.8, "partly_crystallised": false, "strongest_bragg_peak_of_the_cations": 0.148, "barriers_ev": {"electrons": null, "holes": null}, "r2scan_gap_at_one_k_point_ev": 0.115, "largest_force_left_ev_angstrom": 0.067, "structure_from_learned_potential": {"lattice_angstrom": [[9.567, 5.524, 0.0], [-9.567, 5.524, 0.0], [0.0, 0.0, 48.907]], "sites_fractional": [["Ga", 0.0026, 0.5065, 0.5668], ["Ga", 0.1732, 0.8489, 0.5743], ["Ga", 0.003, 0.0031, 0.5723], ["Ga", 0.1763, 0.3432, 0.572], ["Ga", 0.343, 0.6728, 0.5711], ["Ga", 0.3389, 0.1751, 0.5738], ["Ga", 0.5072, 0.507, 0.5665], ["Ga", 0.6699, 0.8416, 0.5737], ["Ga", 0.502, 0.0048, 0.5724], ["Ga", 0.6691, 0.3373, 0.5782], ["Ga", 0.8451, 0.6769, 0.5731], ["Ga", 0.836, 0.1643, 0.5768], ["N", 0.1728, 0.6757, 0.5622], ["N", 0.3397, 0.0107, 0.5599], ["N", 0.1699, 0.1743, 0.5598], ["N", 0.3387, 0.5057, 0.5582], ["N", 0.503, 0.8393, 0.5584], ["N", 0.5046, 0.3386, 0.5609], ["N", 0.6729, 0.6749, 0.5608], ["N", 0.8376, 0.0034, 0.5603], ["N", 0.6759, 0.1713, 0.5615], ["N", 0.8364, 0.5046, 0.5598], ["N", 0.0082, 0.8391, 0.5585], ["N", 0.0041, 0.3373, 0.5627], ["Ga", 0.1687, 0.6701, 0.52], ["Ga", 0.3343, 0.0014, 0.5202], ["Ga", 0.1669, 0.1666, 0.5202], ["Ga", 0.333, 0.5003, 0.5186], ["Ga", 0.5014, 0.835, 0.5195], ["Ga", 0.5007, 0.3315, 0.5202], ["Ga", 0.6694, 0.67, 0.5199], ["Ga", 0.834, 0.0007, 0.5207], ["Ga", 0.6686, 0.1676, 0.5215], ["Ga", 0.8311, 0.4998, 0.52], ["Ga", 0.0013, 0.8341, 0.5198], ["Ga", 0.9992, 0.3309, 0.5203], ["N", 0.0, 0.5, 0.5075], ["N", 0.1667, 0.8333, 0.5075], ["N", 0.0, 0.0, 0.5075], ["N", 0.1667, 0.3333, 0.5075], ["N", 0.3333, 0.6667, 0.5075], ["N", 0.3333, 0.1667, 0.5075], ["N", 0.5, 0.5, 0.5075], ["N", 0.6667, 0.8333, 0.5075], ["N", 0.5, 0.0, 0.5075], ["N", 0.6667, 0.3333, 0.5075], ["N", 0.8333, 0.6667, 0.5075], ["N", 0.8333, 0.1667, 0.5075], ["Ga", 0.0, 0.5, 0.4675], ["Ga", 0.1667, 0.8333, 0.4675], ["Ga", 0.0, 0.0, 0.4675], ["Ga", 0.1667, 0.3333, 0.4675], ["Ga", 0.3333, 0.6667, 0.4675], ["Ga", 0.3333, 0.1667, 0.4675], ["Ga", 0.5, 0.5, 0.4675], ["Ga", 0.6667, 0.8333, 0.4675], ["Ga", 0.5, 0.0, 0.4675], ["Ga", 0.6667, 0.3333, 0.4675], ["Ga", 0.8333, 0.6667, 0.4675], ["Ga", 0.8333, 0.1667, 0.4675], ["N", 0.1667, 0.6667, 0.4544], ["N", 0.3333, 1.0, 0.4544], ["N", 0.1667, 0.1667, 0.4544], ["N", 0.3333, 0.5, 0.4544], ["N", 0.5, 0.8333, 0.4544], ["N", 0.5, 0.3333, 0.4544], ["N", 0.6667, 0.6667, 0.4544], ["N", 0.8333, 1.0, 0.4544], ["N", 0.6667, 0.1667, 0.4544], ["N", 0.8333, 0.5, 0.4544], ["N", 0.0, 0.8333, 0.4544], ["N", 1.0, 0.3333, 0.4544], ["Ga", 0.1667, 0.6667, 0.4144], ["Ga", 0.3333, 1.0, 0.4144], ["Ga", 0.1667, 0.1667, 0.4144], ["Ga", 0.3333, 0.5, 0.4144], ["Ga", 0.5, 0.8333, 0.4144], ["Ga", 0.5, 0.3333, 0.4144], ["Ga", 0.6667, 0.6667, 0.4144], ["Ga", 0.8333, 1.0, 0.4144], ["Ga", 0.6667, 0.1667, 0.4144], ["Ga", 0.8333, 0.5, 0.4144], ["Ga", 0.0, 0.8333, 0.4144], ["Ga", 1.0, 0.3333, 0.4144], ["N", 0.0, 0.5, 0.4013], ["N", 0.1667, 0.8333, 0.4013], ["N", 0.0, 0.0, 0.4013], ["N", 0.1667, 0.3333, 0.4013], ["N", 0.3333, 0.6667, 0.4013], ["N", 0.3333, 0.1667, 0.4013], ["N", 0.5, 0.5, 0.4013], ["N", 0.6667, 0.8333, 0.4013], ["N", 0.5, 0.0, 0.4013], ["N", 0.6667, 0.3333, 0.4013], ["N", 0.8333, 0.6667, 0.4013], ["N", 0.8333, 0.1667, 0.4013], ["Ga", 0.0, 0.5, 0.3613], ["Ga", 0.1667, 0.8333, 0.3613], ["Ga", 0.0, 0.0, 0.3613], ["Ga", 0.1667, 0.3333, 0.3613], ["Ga", 0.3333, 0.6667, 0.3613], ["Ga", 0.3333, 0.1667, 0.3613], ["Ga", 0.5, 0.5, 0.3613], ["Ga", 0.6667, 0.8333, 0.3613], ["Ga", 0.5, 0.0, 0.3613], ["Ga", 0.6667, 0.3333, 0.3613], ["Ga", 0.8333, 0.6667, 0.3613], ["Ga", 0.8333, 0.1667, 0.3613], ["N", 0.1667, 0.6667, 0.3482], ["N", 0.3333, 1.0, 0.3482], ["N", 0.1667, 0.1667, 0.3482], ["N", 0.3333, 0.5, 0.3482], ["N", 0.5, 0.8333, 0.3482], ["N", 0.5, 0.3333, 0.3482], ["N", 0.6667, 0.6667, 0.3482], ["N", 0.8333, 1.0, 0.3482], ["N", 0.6667, 0.1667, 0.3482], ["N", 0.8333, 0.5, 0.3482], ["N", 0.0, 0.8333, 0.3482], ["N", 1.0, 0.3333, 0.3482], ["H", 0.3333, 1.0, 0.3273], ["H", 0.1667, 0.1667, 0.3273], ["H", 0.3333, 0.5, 0.3273], ["H", 0.5, 0.8333, 0.3273], ["H", 0.6667, 0.6667, 0.3273], ["H", 0.6667, 0.1667, 0.3273], ["H", 0.8333, 0.5, 0.3273], ["H", 0.0, 0.8333, 0.3273], ["H", 1.0, 0.3333, 0.3273], ["Ga", 0.9966, 0.4962, 0.0072], ["Ga", 0.1662, 0.8318, 0.0023], ["Ga", 0.9897, 0.9954, 0.9968], ["Ga", 0.1742, 0.3332, 0.996], ["Ga", 0.3295, 0.6654, 0.0015], ["Ga", 0.328, 0.1622, 0.9992], ["Ga", 0.4983, 0.5035, 0.0008], ["Ga", 0.6606, 0.8347, 0.9988], ["Ga", 0.5011, 0.0, 0.0035], ["Ga", 0.6705, 0.3272, 0.0016], ["Ga", 0.8252, 0.6693, 0.9971], ["Ga", 0.8321, 0.1696, 0.9972], ["N", 0.1629, 0.664, 0.0142], ["N", 0.3294, 0.0, 0.0151], ["N", 0.1597, 0.16, 0.0115], ["N", 0.3297, 0.4981, 0.0135], ["N", 0.4956, 0.8307, 0.0144], ["N", 0.4988, 0.3317, 0.0108], ["N", 0.6642, 0.6688, 0.0134], ["N", 0.8289, 0.9996, 0.0114], ["N", 0.6698, 0.1623, 0.016], ["N", 0.832, 0.5048, 0.0123], ["N", 0.9962, 0.8313, 0.0112], ["N", 0.005, 0.3325, 0.0119], ["Ga", 0.1681, 0.6677, 0.0546], ["Ga", 0.3333, 0.001, 0.0541], ["Ga", 0.1652, 0.1653, 0.052], ["Ga", 0.3322, 0.4989, 0.0531], ["Ga", 0.5005, 0.8332, 0.0537], ["Ga", 0.4991, 0.3327, 0.0525], ["Ga", 0.6665, 0.6675, 0.053], ["Ga", 0.8325, 1.0, 0.052], ["Ga", 0.6679, 0.1658, 0.0544], ["Ga", 0.8315, 0.5014, 0.0536], ["Ga", 0.9987, 0.8336, 0.0523], ["Ga", 0.0009, 0.3303, 0.053], ["N", 0.0, 0.5, 0.0662], ["N", 0.1667, 0.8333, 0.0662], ["N", 0.0, 0.0, 0.0662], ["N", 0.1667, 0.3333, 0.0662], ["N", 0.3333, 0.6667, 0.0662], ["N", 0.3333, 0.1667, 0.0662], ["N", 0.5, 0.5, 0.0662], ["N", 0.6667, 0.8333, 0.0662], ["N", 0.5, 0.0, 0.0662], ["N", 0.6667, 0.3333, 0.0662], ["N", 0.8333, 0.6667, 0.0662], ["N", 0.8333, 0.1667, 0.0662], ["Ga", 0.0, 0.5, 0.1062], ["Ga", 0.1667, 0.8333, 0.1062], ["Ga", 0.0, 0.0, 0.1062], ["Ga", 0.1667, 0.3333, 0.1062], ["Ga", 0.3333, 0.6667, 0.1062], ["Ga", 0.3333, 0.1667, 0.1062], ["Ga", 0.5, 0.5, 0.1062], ["Ga", 0.6667, 0.8333, 0.1062], ["Ga", 0.5, 0.0, 0.1062], ["Ga", 0.6667, 0.3333, 0.1062], ["Ga", 0.8333, 0.6667, 0.1062], ["Ga", 0.8333, 0.1667, 0.1062], ["N", 0.1667, 0.6667, 0.1193], ["N", 0.3333, 1.0, 0.1193], ["N", 0.1667, 0.1667, 0.1193], ["N", 0.3333, 0.5, 0.1193], ["N", 0.5, 0.8333, 0.1193], ["N", 0.5, 0.3333, 0.1193], ["N", 0.6667, 0.6667, 0.1193], ["N", 0.8333, 1.0, 0.1193], ["N", 0.6667, 0.1667, 0.1193], ["N", 0.8333, 0.5, 0.1193], ["N", 0.0, 0.8333, 0.1193], ["N", 1.0, 0.3333, 0.1193], ["Ga", 0.1667, 0.6667, 0.1593], ["Ga", 0.3333, 1.0, 0.1593], ["Ga", 0.1667, 0.1667, 0.1593], ["Ga", 0.3333, 0.5, 0.1593], ["Ga", 0.5, 0.8333, 0.1593], ["Ga", 0.5, 0.3333, 0.1593], ["Ga", 0.6667, 0.6667, 0.1593], ["Ga", 0.8333, 1.0, 0.1593], ["Ga", 0.6667, 0.1667, 0.1593], ["Ga", 0.8333, 0.5, 0.1593], ["Ga", 0.0, 0.8333, 0.1593], ["Ga", 1.0, 0.3333, 0.1593], ["N", 0.0, 0.5, 0.1724], ["N", 0.1667, 0.8333, 0.1724], ["N", 0.0, 0.0, 0.1724], ["N", 0.1667, 0.3333, 0.1724], ["N", 0.3333, 0.6667, 0.1724], ["N", 0.3333, 0.1667, 0.1724], ["N", 0.5, 0.5, 0.1724], ["N", 0.6667, 0.8333, 0.1724], ["N", 0.5, 0.0, 0.1724], ["N", 0.6667, 0.3333, 0.1724], ["N", 0.8333, 0.6667, 0.1724], ["N", 0.8333, 0.1667, 0.1724], ["Ga", 0.0, 0.5, 0.2124], ["Ga", 0.1667, 0.8333, 0.2124], ["Ga", 0.0, 0.0, 0.2124], ["Ga", 0.1667, 0.3333, 0.2124], ["Ga", 0.3333, 0.6667, 0.2124], ["Ga", 0.3333, 0.1667, 0.2124], ["Ga", 0.5, 0.5, 0.2124], ["Ga", 0.6667, 0.8333, 0.2124], ["Ga", 0.5, 0.0, 0.2124], ["Ga", 0.6667, 0.3333, 0.2124], ["Ga", 0.8333, 0.6667, 0.2124], ["Ga", 0.8333, 0.1667, 0.2124], ["N", 0.1667, 0.6667, 0.2255], ["N", 0.3333, 1.0, 0.2255], ["N", 0.1667, 0.1667, 0.2255], ["N", 0.3333, 0.5, 0.2255], ["N", 0.5, 0.8333, 0.2255], ["N", 0.5, 0.3333, 0.2255], ["N", 0.6667, 0.6667, 0.2255], ["N", 0.8333, 1.0, 0.2255], ["N", 0.6667, 0.1667, 0.2255], ["N", 0.8333, 0.5, 0.2255], ["N", 0.0, 0.8333, 0.2255], ["N", 1.0, 0.3333, 0.2255], ["H", 0.3333, 1.0, 0.2464], ["H", 0.1667, 0.1667, 0.2464], ["H", 0.3333, 0.5, 0.2464], ["H", 0.5, 0.8333, 0.2464], ["H", 0.6667, 0.6667, 0.2464], ["H", 0.6667, 0.1667, 0.2464], ["H", 0.8333, 0.5, 0.2464], ["H", 0.0, 0.8333, 0.2464], ["H", 1.0, 0.3333, 0.2464], ["B", 0.5784, 0.1109, 0.7556], ["N", 0.9619, 0.1712, 0.9041], ["N", 0.7914, 0.7188, 0.8497], ["B", 0.1801, 0.622, 0.8328], ["B", 0.3882, 0.1177, 0.8816], ["N", 0.7216, 0.6041, 0.7963], ["N", 0.6156, 0.4363, 0.7278], ["B", 0.074, 0.3126, 0.9], ["B", 0.4722, 0.6311, 0.7489], ["B", 0.8001, 0.7414, 0.6648], ["B", 0.6249, 0.4744, 0.6654], ["N", 0.6275, 0.3935, 0.8975], ["B", 0.5792, 0.647, 0.8946], ["N", 0.0889, 0.5544, 0.8552], ["B", 0.2373, 0.1026, 0.6986], ["N", 0.4111, 0.7225, 0.7463], ["N", 0.8843, 0.9335, 0.8817], ["B", 0.5158, 0.0805, 0.6247], ["N", 0.2759, 0.8135, 0.6541], ["Al", 0.3821, 0.9614, 0.6805], ["B", 0.9924, 0.1871, 0.7384], ["B", 0.519, 0.2415, 0.8417], ["B", 0.4224, 0.2169, 0.9383], ["B", 0.3609, 0.725, 0.8672], ["N", 0.8981, 0.5381, 0.8267], ["B", 0.1671, 0.0207, 0.6142], ["Al", 0.1576, 0.133, 0.944], ["N", 0.8323, 0.3166, 0.6987], ["N", 0.2279, 0.8378, 0.9643], ["B", 0.2197, 0.6901, 0.7843], ["N", 0.5585, 0.2012, 0.6097], ["B", 0.4002, 0.8172, 0.8181], ["B", 0.1279, 0.9052, 0.8423], ["N", 0.21, 0.9158, 0.6128], ["B", 0.2868, 0.5408, 0.6227], ["B", 0.2612, 0.2857, 0.6165], ["B", 0.991, 0.0668, 0.8951], ["B", 0.6177, 0.9101, 0.8284], ["N", 0.9257, 0.4777, 0.7354], ["B", 0.0895, 0.1994, 0.6756], ["N", 0.2139, 0.3415, 0.8913], ["N", 0.7135, 0.9401, 0.916], ["B", 0.6538, 0.8194, 0.9325], ["N", 0.3281, 0.7093, 0.8375], ["B", 0.2411, 0.2259, 0.8915], ["Al", 0.7017, 0.761, 0.7922], ["N", 0.6067, 0.8016, 0.9607], ["B", 0.4716, 0.6718, 0.9598], ["Al", 0.7384, 0.3756, 0.7233], ["N", 0.0249, 0.9772, 0.6096], ["N", 0.5235, 0.9494, 0.8307], ["N", 0.0338, 0.8156, 0.93], ["B", 0.6923, 0.766, 0.8501], ["N", 0.5532, 0.635, 0.772], ["N", 0.7039, 0.4494, 0.6119], ["N", 0.6421, 0.6902, 0.921], ["B", 0.7202, 0.9971, 0.626], ["B", 0.9326, 0.8317, 0.9477], ["N", 0.4307, 0.2018, 0.8174], ["B", 0.3322, 0.4841, 0.8869], ["B", 0.5695, 0.348, 0.7516], ["B", 0.5965, 0.0365, 0.6685], ["N", 0.9444, 0.6242, 0.7766], ["B", 0.9376, 0.8443, 0.6236], ["B", 0.6594, 0.3173, 0.9169], ["N", 0.7987, 0.3309, 0.9208], ["N", 0.685, 0.8394, 0.8241], ["B", 0.1426, 0.529, 0.88], ["B", 0.7771, 0.5837, 0.6253], ["N", 0.6832, 0.9954, 0.6545], ["B", 0.4301, 0.2572, 0.7911], ["B", 0.1059, 0.4131, 0.6604], ["N", 0.3091, 0.1292, 0.7793], ["N", 0.2382, 0.5523, 0.7145], ["B", 0.1507, 0.409, 0.7087], ["B", 0.4886, 0.818, 0.6142], ["N", 0.2737, 0.173, 0.6125], ["N", 0.4437, 0.9279, 0.6134], ["N", 0.3063, 0.9919, 0.8971], ["B", 0.9179, 0.9405, 0.7589], ["N", 0.8019, 0.7015, 0.9587], ["N", 0.2354, 0.3167, 0.9601], ["N", 0.8656, 0.7102, 0.6106], ["N", 0.9565, 0.3326, 0.651], ["N", 0.1619, 0.644, 0.7566], ["N", 0.3704, 0.2399, 0.8827], ["N", 0.7475, 0.5959, 0.6537], ["N", 0.627, 0.3805, 0.8467], ["B", 0.8976, 0.3975, 0.8989], ["B", 0.7416, 0.89, 0.8909], ["N", 0.9274, 0.8603, 0.6532], ["B", 0.476, 0.9857, 0.8577], ["B", 0.3314, 0.8788, 0.8996], ["B", 0.6118, 0.3272, 0.6267], ["N", 0.2478, 0.3984, 0.6124], ["B", 0.0014, 0.0053, 0.6627], ["N", 0.6153, 0.2439, 0.7489], ["B", 0.984, 0.5895, 0.8039], ["B", 0.7005, 0.4047, 0.873], ["N", 0.0428, 0.4252, 0.8985], ["N", 0.0323, 0.314, 0.7275], ["N", 0.7007, 0.2848, 0.9669], ["B", 0.9419, 0.506, 0.8519], ["B", 0.9034, 0.8292, 0.865], ["N", 0.8474, 0.4371, 0.8744], ["B", 0.3849, 0.595, 0.7055], ["N", 0.0454, 0.8533, 0.8644], ["N", 0.4572, 0.6715, 0.6825], ["B", 0.0109, 0.5834, 0.7551], ["N", 0.987, 0.1284, 0.6543], ["N", 0.2042, 0.5455, 0.6466], ["N", 0.4943, 0.547, 0.9607], ["N", 0.3804, 0.6698, 0.6098], ["N", 0.3623, 0.795, 0.7898], ["B", 0.3746, 0.4007, 0.9496], ["N", 0.973, 0.9826, 0.9551], ["N", 0.1486, 0.3487, 0.6815], ["N", 0.4188, 0.3369, 0.929], ["N", 0.7084, 0.7639, 0.6817], ["B", 0.8798, 0.3188, 0.6738], ["Al", 0.1202, 0.9231, 0.8987], ["N", 0.3553, 0.1148, 0.683], ["B", 0.293, 0.7557, 0.9491], ["N", 0.834, 0.1267, 0.615], ["N", 0.2017, 0.9558, 0.8204], ["N", 0.5379, 0.9687, 0.6943], ["B", 0.3028, 0.0762, 0.8081], ["N", 0.3425, 0.6741, 0.9615], ["B", 0.2458, 0.6818, 0.6532], ["B", 0.2682, 0.1071, 0.7527], ["B", 0.5869, 0.5314, 0.7803], ["N", 0.4509, 0.5425, 0.7256], ["N", 0.4822, 0.0304, 0.9662], ["N", 0.8664, 0.2031, 0.959], ["N", 0.2374, 0.0976, 0.7273], ["B", 0.6587, 0.6454, 0.9482], ["Al", 0.6086, 0.858, 0.6821], ["B", 0.9402, 0.3751, 0.7218], ["B", 0.4495, 0.8444, 0.7651], ["N", 0.4125, 0.867, 0.8771], ["N", 0.5397, 0.2043, 0.9303], ["B", 0.5366, 0.4882, 0.7142], ["B", 0.4749, 0.1929, 0.666], ["N", 0.4849, 0.1177, 0.861], ["N", 0.4724, 0.5061, 0.888], ["N", 0.309, 0.106, 0.9565], ["B", 0.3408, 0.9916, 0.9613], ["B", 0.3023, 0.885, 0.6259], ["B", 0.5724, 0.6427, 0.6822], ["B", 0.1504, 0.805, 0.9377], ["N", 0.1267, 0.6213, 0.8062], ["B", 0.804, 0.2811, 0.9489], ["N", 0.2952, 0.5925, 0.8824], ["B", 0.4814, 0.3775, 0.8985], ["B", 0.5785, 0.1659, 0.9557], ["N", 0.1293, 0.0916, 0.9029], ["N", 0.5474, 0.5015, 0.6851], ["N", 0.5148, 0.09, 0.6542], ["N", 0.6262, 0.7698, 0.8753], ["B", 0.263, 0.6378, 0.7391], ["Al", 0.7433, 0.5496, 0.831], ["B", 0.8524, 0.6778, 0.7792], ["N", 0.5692, 0.332, 0.6548], ["N", 0.6348, 0.8696, 0.6106], ["B", 0.9195, 0.1854, 0.6387], ["N", 0.5464, 0.9828, 0.7598], ["N", 0.252, 0.7791, 0.9217], ["N", 0.8673, 0.8154, 0.7702], ["Al", 0.8618, 0.0803, 0.9349], ["N", 0.1145, 0.0881, 0.6834], ["N", 0.9466, 0.064, 0.7494], ["N", 0.5129, 0.3804, 0.7753]]}, "structure_after_r2scan": {"lattice_angstrom": [[9.567, 5.524, 0.0], [-9.567, 5.524, 0.0], [0.0, 0.0, 48.907]], "sites_fractional": [["Ga", 0.0005, 0.5032, 0.5677], ["Ga", 0.1707, 0.8449, 0.5752], ["Ga", 0.0015, 0.0007, 0.5734], ["Ga", 0.1759, 0.3403, 0.5728], ["Ga", 0.342, 0.6693, 0.572], ["Ga", 0.3399, 0.1713, 0.5756], ["Ga", 0.5074, 0.5039, 0.5683], ["Ga", 0.6683, 0.8388, 0.5741], ["Ga", 0.4984, 0.0012, 0.5735], ["Ga", 0.6635, 0.3344, 0.5779], ["Ga", 0.8428, 0.6739, 0.5733], ["Ga", 0.8341, 0.1615, 0.5775], ["N", 0.1716, 0.6727, 0.5624], ["N", 0.3367, 0.0068, 0.5603], ["N", 0.1694, 0.1714, 0.5605], ["N", 0.3388, 0.5033, 0.5588], ["N", 0.5012, 0.8368, 0.5587], ["N", 0.5003, 0.3344, 0.5604], ["N", 0.6714, 0.6726, 0.5606], ["N", 0.8362, 0.0012, 0.5605], ["N", 0.6732, 0.1688, 0.5621], ["N", 0.8345, 0.5015, 0.56], ["N", 0.0073, 0.8369, 0.5589], ["N", 0.003, 0.3344, 0.5628], ["Ga", 0.1687, 0.67, 0.5205], ["Ga", 0.3341, 0.0013, 0.5208], ["Ga", 0.167, 0.1663, 0.5209], ["Ga", 0.3334, 0.5002, 0.5192], ["Ga", 0.501, 0.8349, 0.52], ["Ga", 0.4996, 0.3312, 0.5204], ["Ga", 0.6685, 0.6693, 0.5202], ["Ga", 0.8339, 0.0003, 0.521], ["Ga", 0.6681, 0.167, 0.522], ["Ga", 0.8311, 0.4997, 0.5203], ["Ga", 0.0014, 0.8341, 0.5202], ["Ga", 0.9992, 0.3306, 0.5207], ["N", 0.0, 0.5, 0.5075], ["N", 0.1667, 0.8333, 0.5075], ["N", 0.0, 0.0, 0.5075], ["N", 0.1667, 0.3333, 0.5075], ["N", 0.3333, 0.6667, 0.5075], ["N", 0.3333, 0.1667, 0.5075], ["N", 0.5, 0.5, 0.5075], ["N", 0.6667, 0.8333, 0.5075], ["N", 0.5, 0.0, 0.5075], ["N", 0.6667, 0.3333, 0.5075], ["N", 0.8333, 0.6667, 0.5075], ["N", 0.8333, 0.1667, 0.5075], ["Ga", 0.0, 0.5, 0.4675], ["Ga", 0.1667, 0.8333, 0.4675], ["Ga", 0.0, 0.0, 0.4675], ["Ga", 0.1667, 0.3333, 0.4675], ["Ga", 0.3333, 0.6667, 0.4675], ["Ga", 0.3333, 0.1667, 0.4675], ["Ga", 0.5, 0.5, 0.4675], ["Ga", 0.6667, 0.8333, 0.4675], ["Ga", 0.5, 0.0, 0.4675], ["Ga", 0.6667, 0.3333, 0.4675], ["Ga", 0.8333, 0.6667, 0.4675], ["Ga", 0.8333, 0.1667, 0.4675], ["N", 0.1667, 0.6667, 0.4544], ["N", 0.3333, 1.0, 0.4544], ["N", 0.1667, 0.1667, 0.4544], ["N", 0.3333, 0.5, 0.4544], ["N", 0.5, 0.8333, 0.4544], ["N", 0.5, 0.3333, 0.4544], ["N", 0.6667, 0.6667, 0.4544], ["N", 0.8333, 1.0, 0.4544], ["N", 0.6667, 0.1667, 0.4544], ["N", 0.8333, 0.5, 0.4544], ["N", 0.0, 0.8333, 0.4544], ["N", 1.0, 0.3333, 0.4544], ["Ga", 0.1667, 0.6667, 0.4144], ["Ga", 0.3333, 1.0, 0.4144], ["Ga", 0.1667, 0.1667, 0.4144], ["Ga", 0.3333, 0.5, 0.4144], ["Ga", 0.5, 0.8333, 0.4144], ["Ga", 0.5, 0.3333, 0.4144], ["Ga", 0.6667, 0.6667, 0.4144], ["Ga", 0.8333, 1.0, 0.4144], ["Ga", 0.6667, 0.1667, 0.4144], ["Ga", 0.8333, 0.5, 0.4144], ["Ga", 0.0, 0.8333, 0.4144], ["Ga", 1.0, 0.3333, 0.4144], ["N", 0.0, 0.5, 0.4013], ["N", 0.1667, 0.8333, 0.4013], ["N", 0.0, 0.0, 0.4013], ["N", 0.1667, 0.3333, 0.4013], ["N", 0.3333, 0.6667, 0.4013], ["N", 0.3333, 0.1667, 0.4013], ["N", 0.5, 0.5, 0.4013], ["N", 0.6667, 0.8333, 0.4013], ["N", 0.5, 0.0, 0.4013], ["N", 0.6667, 0.3333, 0.4013], ["N", 0.8333, 0.6667, 0.4013], ["N", 0.8333, 0.1667, 0.4013], ["Ga", 0.0, 0.5, 0.3613], ["Ga", 0.1667, 0.8333, 0.3613], ["Ga", 0.0, 0.0, 0.3613], ["Ga", 0.1667, 0.3333, 0.3613], ["Ga", 0.3333, 0.6667, 0.3613], ["Ga", 0.3333, 0.1667, 0.3613], ["Ga", 0.5, 0.5, 0.3613], ["Ga", 0.6667, 0.8333, 0.3613], ["Ga", 0.5, 0.0, 0.3613], ["Ga", 0.6667, 0.3333, 0.3613], ["Ga", 0.8333, 0.6667, 0.3613], ["Ga", 0.8333, 0.1667, 0.3613], ["N", 0.1667, 0.6667, 0.3482], ["N", 0.3333, 1.0, 0.3482], ["N", 0.1667, 0.1667, 0.3482], ["N", 0.3333, 0.5, 0.3482], ["N", 0.5, 0.8333, 0.3482], ["N", 0.5, 0.3333, 0.3482], ["N", 0.6667, 0.6667, 0.3482], ["N", 0.8333, 1.0, 0.3482], ["N", 0.6667, 0.1667, 0.3482], ["N", 0.8333, 0.5, 0.3482], ["N", 0.0, 0.8333, 0.3482], ["N", 1.0, 0.3333, 0.3482], ["H", 0.3333, 1.0, 0.3273], ["H", 0.1667, 0.1667, 0.3273], ["H", 0.3333, 0.5, 0.3273], ["H", 0.5, 0.8333, 0.3273], ["H", 0.6667, 0.6667, 0.3273], ["H", 0.6667, 0.1667, 0.3273], ["H", 0.8333, 0.5, 0.3273], ["H", 0.0, 0.8333, 0.3273], ["H", 1.0, 0.3333, 0.3273], ["Ga", 0.9961, 0.4954, 0.0068], ["Ga", 0.164, 0.8308, 0.0021], ["Ga", 0.9902, 0.9907, 0.998], ["Ga", 0.174, 0.3318, 0.9966], ["Ga", 0.3293, 0.6649, 0.0013], ["Ga", 0.3261, 0.1616, 0.999], ["Ga", 0.498, 0.5043, 0.0003], ["Ga", 0.6606, 0.8358, 0.9983], ["Ga", 0.4998, 0.9995, 0.0034], ["Ga", 0.6682, 0.3267, 0.0015], ["Ga", 0.8233, 0.6679, 0.9976], ["Ga", 0.8318, 0.1657, 0.9962], ["N", 0.1629, 0.6629, 0.0141], ["N", 0.3279, 0.9992, 0.0152], ["N", 0.1591, 0.1592, 0.0124], ["N", 0.3296, 0.4983, 0.0137], ["N", 0.4949, 0.8306, 0.0145], ["N", 0.4974, 0.3319, 0.0112], ["N", 0.6626, 0.6689, 0.0136], ["N", 0.8288, 0.9992, 0.0116], ["N", 0.6706, 0.1624, 0.0153], ["N", 0.831, 0.5026, 0.0127], ["N", 0.9944, 0.8263, 0.0128], ["N", 0.0031, 0.3306, 0.0115], ["Ga", 0.1681, 0.6678, 0.0542], ["Ga", 0.3329, 0.0009, 0.0539], ["Ga", 0.1654, 0.165, 0.0521], ["Ga", 0.3324, 0.499, 0.053], ["Ga", 0.5005, 0.8332, 0.0535], ["Ga", 0.4986, 0.3327, 0.0522], ["Ga", 0.6662, 0.6676, 0.0528], ["Ga", 0.8322, 0.9998, 0.0518], ["Ga", 0.668, 0.1655, 0.0538], ["Ga", 0.8315, 0.5014, 0.0534], ["Ga", 0.9987, 0.8328, 0.0526], ["Ga", 0.0007, 0.3298, 0.0526], ["N", 0.0, 0.5, 0.0662], ["N", 0.1667, 0.8333, 0.0662], ["N", 0.0, 0.0, 0.0662], ["N", 0.1667, 0.3333, 0.0662], ["N", 0.3333, 0.6667, 0.0662], ["N", 0.3333, 0.1667, 0.0662], ["N", 0.5, 0.5, 0.0662], ["N", 0.6667, 0.8333, 0.0662], ["N", 0.5, 0.0, 0.0662], ["N", 0.6667, 0.3333, 0.0662], ["N", 0.8333, 0.6667, 0.0662], ["N", 0.8333, 0.1667, 0.0662], ["Ga", 0.0, 0.5, 0.1062], ["Ga", 0.1667, 0.8333, 0.1062], ["Ga", 0.0, 0.0, 0.1062], ["Ga", 0.1667, 0.3333, 0.1062], ["Ga", 0.3333, 0.6667, 0.1062], ["Ga", 0.3333, 0.1667, 0.1062], ["Ga", 0.5, 0.5, 0.1062], ["Ga", 0.6667, 0.8333, 0.1062], ["Ga", 0.5, 0.0, 0.1062], ["Ga", 0.6667, 0.3333, 0.1062], ["Ga", 0.8333, 0.6667, 0.1062], ["Ga", 0.8333, 0.1667, 0.1062], ["N", 0.1667, 0.6667, 0.1193], ["N", 0.3333, 1.0, 0.1193], ["N", 0.1667, 0.1667, 0.1193], ["N", 0.3333, 0.5, 0.1193], ["N", 0.5, 0.8333, 0.1193], ["N", 0.5, 0.3333, 0.1193], ["N", 0.6667, 0.6667, 0.1193], ["N", 0.8333, 1.0, 0.1193], ["N", 0.6667, 0.1667, 0.1193], ["N", 0.8333, 0.5, 0.1193], ["N", 0.0, 0.8333, 0.1193], ["N", 1.0, 0.3333, 0.1193], ["Ga", 0.1667, 0.6667, 0.1593], ["Ga", 0.3333, 1.0, 0.1593], ["Ga", 0.1667, 0.1667, 0.1593], ["Ga", 0.3333, 0.5, 0.1593], ["Ga", 0.5, 0.8333, 0.1593], ["Ga", 0.5, 0.3333, 0.1593], ["Ga", 0.6667, 0.6667, 0.1593], ["Ga", 0.8333, 1.0, 0.1593], ["Ga", 0.6667, 0.1667, 0.1593], ["Ga", 0.8333, 0.5, 0.1593], ["Ga", 0.0, 0.8333, 0.1593], ["Ga", 1.0, 0.3333, 0.1593], ["N", 0.0, 0.5, 0.1724], ["N", 0.1667, 0.8333, 0.1724], ["N", 0.0, 0.0, 0.1724], ["N", 0.1667, 0.3333, 0.1724], ["N", 0.3333, 0.6667, 0.1724], ["N", 0.3333, 0.1667, 0.1724], ["N", 0.5, 0.5, 0.1724], ["N", 0.6667, 0.8333, 0.1724], ["N", 0.5, 0.0, 0.1724], ["N", 0.6667, 0.3333, 0.1724], ["N", 0.8333, 0.6667, 0.1724], ["N", 0.8333, 0.1667, 0.1724], ["Ga", 0.0, 0.5, 0.2124], ["Ga", 0.1667, 0.8333, 0.2124], ["Ga", 0.0, 0.0, 0.2124], ["Ga", 0.1667, 0.3333, 0.2124], ["Ga", 0.3333, 0.6667, 0.2124], ["Ga", 0.3333, 0.1667, 0.2124], ["Ga", 0.5, 0.5, 0.2124], ["Ga", 0.6667, 0.8333, 0.2124], ["Ga", 0.5, 0.0, 0.2124], ["Ga", 0.6667, 0.3333, 0.2124], ["Ga", 0.8333, 0.6667, 0.2124], ["Ga", 0.8333, 0.1667, 0.2124], ["N", 0.1667, 0.6667, 0.2255], ["N", 0.3333, 1.0, 0.2255], ["N", 0.1667, 0.1667, 0.2255], ["N", 0.3333, 0.5, 0.2255], ["N", 0.5, 0.8333, 0.2255], ["N", 0.5, 0.3333, 0.2255], ["N", 0.6667, 0.6667, 0.2255], ["N", 0.8333, 1.0, 0.2255], ["N", 0.6667, 0.1667, 0.2255], ["N", 0.8333, 0.5, 0.2255], ["N", 0.0, 0.8333, 0.2255], ["N", 1.0, 0.3333, 0.2255], ["H", 0.3333, 1.0, 0.2464], ["H", 0.1667, 0.1667, 0.2464], ["H", 0.3333, 0.5, 0.2464], ["H", 0.5, 0.8333, 0.2464], ["H", 0.6667, 0.6667, 0.2464], ["H", 0.6667, 0.1667, 0.2464], ["H", 0.8333, 0.5, 0.2464], ["H", 0.0, 0.8333, 0.2464], ["H", 1.0, 0.3333, 0.2464], ["B", 0.5708, 0.0968, 0.7559], ["N", 0.9483, 0.1749, 0.8988], ["N", 0.7727, 0.7133, 0.8501], ["B", 0.171, 0.6231, 0.8336], ["B", 0.3755, 0.114, 0.882], ["N", 0.7041, 0.5893, 0.7961], ["N", 0.5992, 0.4208, 0.7277], ["B", 0.0655, 0.3147, 0.8984], ["B", 0.454, 0.6145, 0.7494], ["B", 0.7867, 0.7329, 0.6645], ["B", 0.6079, 0.4668, 0.665], ["N", 0.6189, 0.389, 0.8979], ["B", 0.572, 0.6492, 0.8957], ["N", 0.0819, 0.5636, 0.8567], ["B", 0.2266, 0.0849, 0.6992], ["N", 0.3958, 0.7088, 0.7467], ["N", 0.8679, 0.9301, 0.8816], ["B", 0.5092, 0.0756, 0.625], ["N", 0.2796, 0.8073, 0.6548], ["Al", 0.3812, 0.9561, 0.6816], ["B", 0.9795, 0.1748, 0.7386], ["B", 0.5088, 0.2361, 0.8421], ["B", 0.4145, 0.2122, 0.9382], ["B", 0.356, 0.7238, 0.8672], ["N", 0.8899, 0.5424, 0.8278], ["B", 0.1619, 0.0115, 0.6154], ["Al", 0.1476, 0.1246, 0.9453], ["N", 0.8271, 0.3122, 0.6981], ["N", 0.2241, 0.8376, 0.9643], ["B", 0.2066, 0.6803, 0.7846], ["N", 0.5382, 0.1917, 0.6093], ["B", 0.3869, 0.8138, 0.8182], ["B", 0.114, 0.8937, 0.8427], ["N", 0.2061, 0.9077, 0.6143], ["B", 0.2846, 0.5354, 0.6239], ["B", 0.2519, 0.2771, 0.6176], ["B", 0.9746, 0.0635, 0.8947], ["B", 0.6009, 0.9035, 0.8273], ["N", 0.9118, 0.466, 0.736], ["B", 0.0831, 0.1882, 0.6761], ["N", 0.2057, 0.3414, 0.8922], ["N", 0.6973, 0.9444, 0.9148], ["B", 0.6555, 0.8301, 0.9328], ["N", 0.3191, 0.7069, 0.8378], ["B", 0.2283, 0.2231, 0.8926], ["Al", 0.6825, 0.7468, 0.7922], ["N", 0.6051, 0.8082, 0.9609], ["B", 0.4726, 0.675, 0.9595], ["Al", 0.7257, 0.364, 0.7231], ["N", 0.02, 0.9672, 0.6103], ["N", 0.5106, 0.9482, 0.8301], ["N", 0.0265, 0.8039, 0.929], ["B", 0.6727, 0.7589, 0.8501], ["N", 0.5332, 0.6169, 0.7724], ["N", 0.6798, 0.443, 0.6108], ["N", 0.6448, 0.6992, 0.9215], ["B", 0.7167, 0.9904, 0.6266], ["B", 0.9358, 0.8249, 0.9491], ["N", 0.4181, 0.1928, 0.8181], ["B", 0.3249, 0.4842, 0.8878], ["B", 0.5548, 0.3305, 0.7514], ["B", 0.5939, 0.0316, 0.6686], ["N", 0.931, 0.6147, 0.777], ["B", 0.9295, 0.8342, 0.6241], ["B", 0.6421, 0.2993, 0.9148], ["N", 0.7801, 0.3009, 0.9181], ["N", 0.6637, 0.8275, 0.8237], ["B", 0.1363, 0.5335, 0.8807], ["B", 0.7596, 0.5761, 0.6248], ["N", 0.6771, 0.9864, 0.6547], ["B", 0.4193, 0.2412, 0.7912], ["B", 0.1057, 0.4036, 0.6611], ["N", 0.3008, 0.109, 0.7796], ["N", 0.2231, 0.5408, 0.7145], ["B", 0.1404, 0.3959, 0.7095], ["B", 0.4869, 0.8123, 0.6149], ["N", 0.2657, 0.165, 0.6136], ["N", 0.4411, 0.9218, 0.6137], ["N", 0.2908, 0.9862, 0.8967], ["B", 0.9039, 0.9272, 0.7588], ["N", 0.7978, 0.6956, 0.9596], ["N", 0.2322, 0.314, 0.9609], ["N", 0.8581, 0.7007, 0.6108], ["N", 0.9567, 0.3273, 0.6511], ["N", 0.1476, 0.6324, 0.7571], ["N", 0.3579, 0.2362, 0.8844], ["N", 0.7293, 0.5882, 0.6529], ["N", 0.6164, 0.3755, 0.8471], ["B", 0.8891, 0.3938, 0.8979], ["B", 0.7258, 0.8888, 0.8901], ["N", 0.9161, 0.85, 0.6533], ["B", 0.4653, 0.9839, 0.8576], ["B", 0.3227, 0.8771, 0.8989], ["B", 0.5902, 0.3199, 0.626], ["N", 0.2415, 0.3917, 0.6131], ["B", 0.9936, 0.9957, 0.6628], ["N", 0.6044, 0.2289, 0.7484], ["B", 0.9737, 0.5862, 0.8046], ["B", 0.6908, 0.4005, 0.8731], ["N", 0.035, 0.4282, 0.8991], ["N", 0.0201, 0.3036, 0.7281], ["N", 0.6873, 0.2947, 0.9654], ["B", 0.9354, 0.5121, 0.8528], ["B", 0.8866, 0.8257, 0.865], ["N", 0.8387, 0.4376, 0.8748], ["B", 0.371, 0.5845, 0.7063], ["N", 0.0285, 0.8503, 0.8645], ["N", 0.4506, 0.6691, 0.6845], ["B", 0.9962, 0.5723, 0.7557], ["N", 0.9838, 0.1207, 0.6542], ["N", 0.2058, 0.5382, 0.6483], ["N", 0.4931, 0.548, 0.9608], ["N", 0.3776, 0.6645, 0.6107], ["N", 0.3486, 0.7872, 0.7899], ["B", 0.371, 0.3996, 0.9501], ["N", 0.9908, 0.9654, 0.9598], ["N", 0.1424, 0.3361, 0.6827], ["N", 0.4177, 0.3362, 0.9302], ["N", 0.7002, 0.7565, 0.6826], ["B", 0.8758, 0.3119, 0.6735], ["Al", 0.1057, 0.9202, 0.8987], ["N", 0.3473, 0.1054, 0.683], ["B", 0.2925, 0.7567, 0.9491], ["N", 0.8298, 0.122, 0.6157], ["N", 0.197, 0.9414, 0.8218], ["N", 0.5392, 0.9686, 0.6949], ["B", 0.2939, 0.0625, 0.809], ["N", 0.3421, 0.6748, 0.9616], ["B", 0.2497, 0.6748, 0.6551], ["B", 0.2577, 0.0822, 0.7532], ["B", 0.5695, 0.5146, 0.7802], ["N", 0.4318, 0.5258, 0.726], ["N", 0.4791, 0.0318, 0.9666], ["N", 0.851, 0.2017, 0.9578], ["N", 0.2247, 0.0683, 0.7276], ["B", 0.6599, 0.6439, 0.9478], ["Al", 0.6035, 0.8527, 0.6832], ["B", 0.9292, 0.3659, 0.7222], ["B", 0.4366, 0.8315, 0.7655], ["N", 0.405, 0.8662, 0.877], ["N", 0.525, 0.1892, 0.9288], ["B", 0.5193, 0.4736, 0.7146], ["B", 0.4642, 0.1846, 0.6658], ["N", 0.4755, 0.1161, 0.8617], ["N", 0.465, 0.5064, 0.89], ["N", 0.3064, 0.106, 0.9576], ["B", 0.3369, 0.9903, 0.9614], ["B", 0.3005, 0.8769, 0.6269], ["B", 0.563, 0.6369, 0.6835], ["B", 0.1477, 0.8042, 0.937], ["N", 0.115, 0.6144, 0.8068], ["B", 0.7899, 0.2823, 0.9496], ["N", 0.2875, 0.5921, 0.8828], ["B", 0.4732, 0.3757, 0.8993], ["B", 0.5679, 0.1659, 0.955], ["N", 0.1117, 0.0887, 0.9046], ["N", 0.5353, 0.4947, 0.6855], ["N", 0.5125, 0.0868, 0.6543], ["N", 0.6102, 0.767, 0.8755], ["B", 0.2475, 0.6258, 0.7394], ["Al", 0.731, 0.5461, 0.8314], ["B", 0.835, 0.6647, 0.7794], ["N", 0.5529, 0.325, 0.6542], ["N", 0.6328, 0.8635, 0.6109], ["B", 0.919, 0.181, 0.6389], ["N", 0.5413, 0.9698, 0.7611], ["N", 0.2523, 0.7808, 0.9221], ["N", 0.8498, 0.8022, 0.7706], ["Al", 0.8083, 0.1291, 0.9227], ["N", 0.104, 0.0738, 0.6839], ["N", 0.9387, 0.0529, 0.7494], ["N", 0.4985, 0.3631, 0.7749]]}, "definitions": "The barrier for holes is the channel's valence edge less the insulator's, and that for electrons is the insulator's conduction edge less the channel's. By our own rule, the glass's valence edge passes over one filled level for every 20 anions, which in oxides usually puts it 0.2 to 0.7 eV under the highest, and with nitrogen can put it further. Its conduction edge passes over up to as many empty levels that are spread over fewer than ten atoms.", "notes_on_the_results": {"why_null": "Most of this design's stacks have no gap, so charge can cross their interfaces and pin the line-up. The mean barriers are left null, as are those of each stack with no gap."}, "run_times": ["r²SCAN and HSE06 on the channel's crystal (4 atoms): 11 s on 16 vCPUs (Intel Xeon).", "melt, quench and vibrations of the glass with PET-MAD, 6 runs (154 atoms): 3,188 to 6,088 s each on 4 vCPUs (AMD EPYC).", "r²SCAN relaxation of the glass in the DFT code, 5 runs (154 atoms): 129 to 346 s each on 16 vCPUs (AMD EPYC, Intel Xeon).", "levels of the glass in the DFT code, once with HSE06 and twice with dielectric-dependent PBE0, 5 runs (154 atoms): 174 to 491 s each on 16 vCPUs (AMD EPYC, Intel Xeon).", "r²SCAN relaxation of the glass in the DFT code, with no result: 272 s on 16 vCPUs (AMD EPYC).", "melt and quench of the insulator on the channel with PET-MAD, 10 runs (340 atoms): 1,468 to 4,563 s each on 16 vCPUs (AMD EPYC, Intel Xeon).", "r²SCAN relaxation of the stack in the DFT code, 10 runs (430 atoms): 308 to 1,244 s each on 16 vCPUs (AMD EPYC, Intel Xeon)."]}